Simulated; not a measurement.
{"formula": "Ba8PdAu4", "space_group": "R-3m", "property": "plasma frequency and Fermi velocity", "method": {"name": "r²SCAN", "program": "The DFT code and BoltzTraP2 26.3.1", "known_error": "In our tests on 28 metals, its plasma frequencies missed the measured ones by 13% in the median and were mostly too high, most of all in the magnets Fe and FeSn, at 1.7 and 2.6 times the measured."}, "notes": ["BoltzTraP2 interpolated the bands from 2045 irreducible k-points. The sums over the Fermi surface are at 300 K, without spin–orbit coupling. The plasma frequency is Drude's, unscreened. All electrons are taken to have one mean free path λ, which isn't calculated. Correlations that make electrons heavier are left out."], "structure": {"cell": {"a": 9.413, "c": 22.772}, "sites": [["Ba", "6c", 0, 0, 0.244], ["Ba", "18h", 0.1604, 0.8396, 0.0843], ["Pd", "3a", 0, 0, 0], ["Au", "3b", 0, 0, 0.5], ["Au", "9d", 0.5, 0, 0.5]], "relaxed_in": "r²SCAN", "starting_structure": "a calculated one from the Alexandria database"}, "values": {"plasma_frequency_eV": 1.81, "rms_fermi_velocity_1e5_m_per_s": 2.92, "resistivity_times_mean_free_path_1e-16_ohm_m2": 48.3, "lowest_plasma_frequency_eV": 1.72, "highest_plasma_frequency_eV": 1.98, "resistivity_times_mean_free_path_along_best_axis_1e-16_ohm_m2": 44.1, "resistivity_times_mean_free_path_along_worst_axis_1e-16_ohm_m2": 50.7}, "ground_state": {"method": "r²SCAN", "program": "dft", "energy_above_hull_meV_per_atom": 21, "magnetic_order": "none"}, "notes_on_the_results": {"notes": ["The plasma frequency is 1.72 eV in the ab plane and 1.98 along c, with a root mean square of 1.81. On their own k-mesh, these sums have 0.66 states per eV and atom at the Fermi level.", "The resistivity times λ is 50.7 × 10⁻¹⁶ Ω m² in the ab plane and 44.1 along c, with a harmonic mean of 48.3."]}, "run_times": {"this_property": ["r²SCAN single point with band energies, 12 runs (13 atoms, 108 k-points): from 12 s (bands at 111 k-points) to 1.8 min (bands at 1,022 k-points) on 16 vCPUs (AMD EPYC), summing to 11 min.", "BoltzTraP2, band interpolation and Boltzmann transport, 6 runs (13 atoms, 7 bands): from 3 s (19 irreducible k-points) to 35 s (2,045 irreducible k-points) on 4 vCPUs (AMD EPYC), summing to 55 s.", "Together these used 2.9 vCPU-hours."]}}